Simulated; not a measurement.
{"formula": "LaScAu", "space_group": "P4/nmm", "property": "orbital make-up of the electronic states", "method": {"name": "r²SCAN, with Löwdin's projections of the states", "program": "our DFT code", "known_error": "In our tests on 61 crystals, our DFT code and VASP agreed within 0.05 eV on a centre and 1 point on a share nine times in ten, but another choice of orbitals often changes a share by 10 to 60% of itself, and typically moves a centre by 0.1 eV, or by 0.3 for an early metal's d and 0.7 for a metal's p."}, "notes": ["Our DFT code projects the states on free atoms' orbitals, made orthogonal by Löwdin's method, and our own script averages over energy, so counts and shares are approximate.", "A shell's centre is the mean energy of the middle 80% of its filled states, over all its element's atoms, and its marks are the means around their 10% and 90% points. Its count includes its share of the bonds, so a formally empty shell has one too.", "Energies are from the Fermi level, and states are counted down to −12 eV, or −17 for La 5d and Sc 3d. A shell may have gaps between its marks, so its centre is a mean and needn't be a level. Weight in a distant band can pull a mark far out, and the centre too.", "Densities of states are of both spins, and are converged to about 5%, except beside narrow peaks and in dips. Those at the Fermi level are averaged over about 0.1 eV, so beside a steep edge they take in its tail.", "The rest of the states lies in shells that aren't named, such as most elements' outer s, or in no orbital, as between the atoms. Most metals' empty p shells aren't projected on, so their neighbours' counts and shares take in part of that weight.", "The d shells of La and Sc are wide enough to take in part of the neighbours' states, so their weight in the filled states and at the Fermi level can be too high.", "The f shell of La is empty in the free atom, so its count is mixed in from other states, and its weight in the filled states and at the Fermi level depends much on the projection.", "These states are calculated without spin–orbit coupling, which would split Au 5d."], "structure": {"origin_choice": 2, "cell": {"a": 4.737, "c": 7.09}, "sites": [["La", "2c", 0.25, 0.25, 0.3784], ["Sc", "2a", 0.75, 0.25, 0], ["Au", "2c", 0.25, 0.25, 0.7938]], "relaxed_in": "r²SCAN", "starting_structure": "a calculated one from the Open Quantum Materials Database"}, "values": {"filled_shells": {"La 5d": {"electrons_per_atom": 2.4, "centre_eV": -1.24, "lower_mark_eV": -4.9, "upper_mark_eV": -0.2}, "La 4f": {"electrons_per_atom": 0.1, "centre_eV": -1.51, "lower_mark_eV": -5.2, "upper_mark_eV": -0.1}, "Sc 3d": {"electrons_per_atom": 1.8, "centre_eV": -1.67, "lower_mark_eV": -5.2, "upper_mark_eV": -0.2}, "Au 5d": {"electrons_per_atom": 9.5, "centre_eV": -5.14, "lower_mark_eV": -5.4, "upper_mark_eV": -4.9}}, "states_at_the_fermi_level_per_eV_per_atom": 0.88, "mean_states_per_eV_per_atom_in_ranges_from_the_fermi_level": {"−1.5 to 0 eV": 0.86, "−0.3 to 0 eV": 1.08, "0 to 0.3 eV": 0.69, "0 to 1.5 eV": 1.08}, "shares_at_the_fermi_level_percent": {"La 5d": 36, "Sc 3d": 34, "La 4f": 4, "Au 5d": 2, "the rest": 24}, "states_at_the_fermi_level_per_eV_per_atom_of_its_element": {"La 5d": 0.95, "La 4f": 0.1, "Sc 3d": 0.9, "Au 5d": 0.048}}, "ground_state": {"method": "r²SCAN", "program": "our DFT code", "energy_above_hull_meV_per_atom": 0, "magnetic_order": "none"}, "notes_on_the_results": {"notes": ["Within 1.5 eV of the Fermi level the density of states, per eV and atom and averaged over about 0.1 eV, is highest (2.54) at the upper end of that range. Within 1.5 eV of the Fermi level it is lowest (0.19) at −1.00 eV."]}, "run_times": {"this_property": ["Our DFT code, r²SCAN single point with density of states (6 atoms, 320 k-points, 1,960-point k-mesh for the density of states): 55 s on 4 vCPUs (AMD EPYC)."]}}